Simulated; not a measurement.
{"formula": "Pt2TaGa", "space_group": "P6_3/mmc", "property": "relaxed structure and formation energy", "method": {"name": "r²SCAN", "program": "dft", "known_error": "On alloys and other crystals with few anions or none in our tests, it missed measured formation enthalpies by 0.05 eV per atom and volumes by 1.5% on average. Its competing phases and elements may have used any of our builds. Put on one zero, their energies agreed within 0.13 meV per atom in nine of ten, but about one magnetic run in fifty ended in another state."}, "notes": ["A learned potential took the relaxation's first steps, and DFT finished it. No distortion of lower symmetry was looked for, except any that an order of spins or orbitals brings, so the crystal may be unstable against one.", "The values with spin–orbit coupling rest on a further run, with no atom moved. All the others leave it out.", "The hull is built from a list of measured and predicted phases of these elements, in the same method. Most of those were relaxed by a learned potential and then loosely by DFT, which in a few left the potential's cell as it was.", "In our tests the cohesive energies of 22 transition metals missed by 0.4 eV per atom on average, and a compound carries its elements' errors in proportion.", "The states at the Fermi level are averaged over about 0.1 eV.", "The formation energy is relative to fcc Pt, bcc Ta and α-Ga.", "Our list of phases has no other structure of this formula, so none was compared."], "structure": {"cell": {"a": 4.251, "c": 8.332}, "sites": [["Pt", "4f", "1/3", "2/3", 0.5883], ["Ta", "2c", "1/3", "2/3", 0.25], ["Ga", "2a", 0, 0, 0]], "relaxed_in": "r²SCAN", "before_relaxation": {"source": "a calculated one from the Alexandria database", "space_group": "P6_3/mmc", "cell": {"a": 4.288, "c": 8.379}, "sites": [["Pt", "4f", "1/3", "2/3", 0.5884], ["Ta", "2c", "1/3", "2/3", 0.25], ["Ga", "2a", 0, 0, 0]]}}, "values": {"formation_energy_eV_per_atom": -0.654, "energy_above_hull_meV_per_atom": 89, "cohesive_energy_eV_per_atom": 6.19, "band_gap_eV": 0.0, "states_at_fermi_level_per_eV_per_atom": 0.62, "unenhanced_sommerfeld_coefficient_mJ_per_K2_per_mol_of_atoms": 1.45, "density_g_per_cm3": 16.32, "volume_Å3_per_atom": 16.3, "magnetic_order": "none", "formation_energy_with_spin_orbit_eV_per_atom": -0.648, "band_gap_with_spin_orbit_eV": 0.0, "dimensions_of_bonding": 3, "is_polar": false, "nearest_neighbours_Å": {"Pt–Ga": 2.56, "Pt–Ta": 2.8}, "neighbours": {"Pt": "3 Ga at 2.56 Å, 4 Pt (1 at 2.69 and 3 at 2.86 Å) and 4 Ta (3 at 2.80 and 1 at 2.82 Å)", "Ta": "8 Pt (6 at 2.80 and 2 at 2.82 Å) and 6 Ga at 3.22 Å", "Ga": "6 Pt at 2.56 Å and 6 Ta at 3.22 Å"}, "lowest_mixture_of_other_formulas": [{"formula": "TaPt2", "space_group": "Cmcm", "share_of_atoms": 0.375, "formation_energy_eV_per_atom": -0.817, "structure_is_from": "the Materials Project"}, {"formula": "TaPtGa", "space_group": "F-43m", "share_of_atoms": 0.375, "formation_energy_eV_per_atom": -0.692, "structure_is_from": "OQMD"}, {"formula": "PtGa", "space_group": "P6_3/mmc", "share_of_atoms": 0.25, "formation_energy_eV_per_atom": -0.708, "structure_is_from": "Alexandria"}], "energy_above_that_mixture_meV_per_atom": 89}, "notes_on_the_results": {"notes": ["No lower state came from starting with parallel or opposed spins."]}, "run_times": {"relaxation_and_ground_state": ["The learned potential PET-MAD, first guess at the structure, which DFT may not use (8 atoms): 12 s on 4 vCPUs (Intel Xeon).", "r²SCAN single point, 8 runs (8 atoms): from 6 s (320 k-points, light settings) to 15 s (864 k-points) on 4 vCPUs, summing to 78 s.", "r²SCAN single point, 3 runs (16 atoms, spin-polarised, light settings): from 8 s (192 k-points) to 15 s (160 k-points) on 16 vCPUs (AMD EPYC), summing to 35 s.", "r²SCAN relaxation (8 atoms, 405 k-points, 6 steps): 13 s on 4 vCPUs (Intel Xeon).", "r²SCAN single point with band energies (8 atoms, 405 k-points, bands at 158 k-points): 21 s on 4 vCPUs (Intel Xeon).", "r²SCAN single point with density of states (8 atoms, 196 k-points, 1,568-point k-mesh for the density of states): 16 s on 4 vCPUs (Intel Xeon).", "r²SCAN+SOC single point with density of states (8 atoms, 196 k-points, 1,568-point k-mesh for the density of states): 18 s on 16 vCPUs (AMD EPYC).", "Together these used 23 vCPU-minutes."]}}